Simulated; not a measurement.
{"formula": "Ag2Sn3Se4", "space_group": "C2/m", "property": "effective masses", "method": {"name": "r²SCAN+rVV10 without spin–orbit coupling or phonons, as the bare bands' conductivity masses, averaged over each edge's carriers at 300 K", "program": "The DFT code and BoltzTraP2 26.3.1", "known_error": "In our tests against HSE06 with spin–orbit coupling, r²SCAN's mean masses were 8% off for the electrons of 12 semiconductors and 13% off for the holes of nine, which were mostly too light."}, "notes": ["A carrier's mass is the harmonic mean over directions.", "The distance to the next band is the least at one k-point, among the states within 0.1 eV of the edge.", "Spin–orbit coupling on its heavy atoms can change the masses markedly.", "Coordinates of k are in the reciprocal axes of the conventional cell.", "The remaining notes are on the crystal's structure and ground state.", "r²SCAN+rVV10 puts Cu's and Ag's filled d levels too high, so such a compound's gap is typically 0.6 to 1.1 eV too narrow, and can close."], "structure": {"cell": {"a": 13.814, "b": 4.287, "c": 9.488, "beta": 127.76}, "sites": [["Ag", "4i", 0.3123, 0, 0.6225], ["Sn", "2a", 0, 0, 0], ["Sn", "4i", 0.3775, 0, 0.2548], ["Se", "4i", 0.0627, 0, 0.3623], ["Se", "4i", 0.317, 0, 0.9146]], "relaxed_in": "r²SCAN+rVV10", "starting_structure": "a calculated one from the Alexandria database"}, "values": {"electron_mass_mₑ": 0.23, "electron_masses_by_direction_mₑ": {"at 6° from c": 0.75, "across that direction": 0.17}, "electron_density_of_states_mass_mₑ": 0.52, "effective_density_of_conduction_states_at_300_K_per_cm3": 9.4e+18, "conduction_bottom_at": "near k = (0.91, 0, −0.51)", "distance_to_the_next_conduction_band_eV": 0.05, "hole_mass_mₑ": 0.34, "hole_masses_by_direction_mₑ": {"at 8° from the normal to the bc plane": 0.27, "along b": 0.31, "at 8° from c": 0.51}, "hole_density_of_states_mass_mₑ": 0.83, "effective_density_of_valence_states_at_300_K_per_cm3": 1.9e+19, "valence_top_at": "near k = (0.89, 0, −0.36)", "distance_to_the_next_valence_band_eV": 0.46}, "ground_state": {"method": "r²SCAN+rVV10", "program": "dft", "energy_above_hull_meV_per_atom": 73, "magnetic_order": "none"}, "run_times": {"this_property": ["r²SCAN+rVV10 single point with band energies, 5 runs (9 atoms, 120 k-points): from 8 s (bands at 72 k-points) to 18 s (bands at 320 k-points) on 16 vCPUs (AMD EPYC), summing to 71 s.", "r²SCAN+rVV10 single point with band energies, 2 runs (9 atoms, 120 k-points): 14 s (bands at 2 k-points) and 18 s (bands at 27 k-points) on 4 vCPUs (AMD EPYC).", "BoltzTraP2, band interpolation and Boltzmann transport (9 atoms, 4 bands, 587 irreducible k-points): 25 s on 4 vCPUs (AMD EPYC).", "Together these used 23 vCPU-minutes."]}}